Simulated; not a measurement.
{"formula": "HfMo2", "space_group": "Fd-3m", "property": "relaxed structure and ground state", "method": {"name": "r²SCAN+D3", "program": "dft", "in_general": "The crystal is relaxed with density functional theory in a plane-wave PAW code, using r²SCAN+D3, with spin. That is r²SCAN, a meta-GGA functional, with the D3(BJ) correction for dispersion forces. DFT starts from a learned potential's guess (PET-MAD or PET-OMat) where that lies near the starting structure, and from the starting structure too where the guess goes far. A few collinear magnetic orders are tried wherever a moment survives, and the relaxation keeps the starting symmetry unless such an order lowers it. All this is at 0 K, for perfectly ordered crystals, without zero-point energy, spin–orbit coupling or a Hubbard U. D3 adds an attraction between pairs of atoms, whose strength goes by their elements and their numbers of neighbours. It is used with Becke–Johnson damping and without its three-body term. D4 has one, but its pair terms differ too, since they depend on charges and have other fitted numbers. In the binding between layers, chains or molecules, that difference outweighed the triples in about half of 38 crystals that we compared. For some elements the pairs' strength can change abruptly with the number of neighbours, which put steps of up to 75 meV per atom in the energies of their measured crystals as we scaled the cells. Such steps turned up with Cr, Mn, Fe, Co, Ni, Ge, Mo, Tc, Ru, Pd, In, Sn, W, Re, Tl and Pb, though seldom with some of them."}, "notes": ["The dispersion term of r²SCAN+D3 can change abruptly with an atom's number of neighbours. As we scaled measured crystals' cells, this put steps of up to 13 meV per atom in the energies of some with Mo. We didn't check this crystal or its elements' references for such a step. One could make its cell and energy wrong."], "values": {"volume_Å3_per_atom": 17.71, "density_g_per_cm3": 11.57, "formation_energy_eV_per_atom": -0.158, "band_gap_eV": 0.0, "magnetic_order": "none"}, "structure": {"origin_choice": 2, "cell": {"a": 7.519}, "sites": [["Hf", "8a", 0.125, 0.125, 0.125], ["Mo", "16d", 0.5, 0.5, 0.5]], "relaxed_in": "r²SCAN+D3", "starting_structure": "a measured one from the Crystallography Open Database", "before_relaxation": {"space_group": "Fd-3m", "origin_choice": 2, "cell": {"a": 7.545}, "sites": [["Hf", "8a", 0.125, 0.125, 0.125], ["Mo", "16d", 0.5, 0.5, 0.5]]}}, "measured": ["Measured at an unlisted temperature: a = 7.545 Å (Rapp, Journal of the Less-Common Metals 21, 27, 1970; COD 1522747). The relaxed volume is 1.0% smaller."], "notes_on_the_results": {"notes": ["Relaxed HfMo₂: space group Fd-3m, 6 atoms in the primitive cell, 17.71 Å³ per atom, 11.57 g/cm³", "Neighbours: Hf has 12 Mo at 3.12 Å and 4 Hf at 3.26 Å. Mo has 6 Mo at 2.66 Å and 6 Hf at 3.12 Å [icosahedron].", "Formation energy: −0.158 eV per atom, from hcp Hf (space group P6_3/mmc) and bcc Mo (space group Im-3m).", "Magnetism: no moments. No lower state came from starting with parallel spins.", "Band gap (r²SCAN+D3): none, so it is a metal. The density of states at the Fermi level, averaged over about 0.1 eV, is 0.47 per eV per atom."]}, "run_times": {"this_calculation": ["r²SCAN+D3 single point, 5 runs (6 atoms): from 7 s (7×7×7 k-mesh, light settings) to 11 s (1,024 k-points) on 4 vCPUs (AMD EPYC), summing to 47 s.", "r²SCAN+D3 relaxation (6 atoms, 7×7×7 k-mesh, 4 steps): 8 s on 4 vCPUs (AMD EPYC).", "r²SCAN+D3 single point with band energies (6 atoms, 432 k-points, bands at 83 k-points): 17 s on 4 vCPUs (Intel Xeon).", "s-dftd3, D3 dispersion energies at several volumes (6 atoms): 1 s on 4 vCPUs (AMD EPYC).", "Together these used 4.9 vCPU-minutes."]}}